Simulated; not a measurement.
{"formula": "Fe3C", "space_group": "Pnma", "property": "an error bar on a formation energy", "method": {"name": "BEEF-vdW's ensemble, starting from the crystal as relaxed in r²SCAN", "program": "VASP 6.6.1", "settings": {"compare": "elements"}, "run_in": "BEEF-vdW", "as_run": ["Energies in BEEF-vdW, by VASP. Each spread is one standard deviation over its ensemble of functionals, with the structures and densities held.", "The crystal was relaxed again in BEEF-vdW, from its ground state's magnetic order, and its volume grew by 0.2%."], "by_quantity": ["formation energy: BEEF-vdW, with its ensemble's spread"], "in_general": "The crystal, its elements and competing phases are relaxed in BEEF-vdW, which has an ensemble of variants (Wellendorff et al., 2012). All variants are GGAs with the same dispersion, so their spread misses shared errors. Of our 124 nonmagnetic compounds, 65% had a measured enthalpy within one spread. BEEF-vdW's formation enthalpies averaged 0.18 eV per atom too shallow for insulators, 0.12 for carbides, nitrides and borides, and about right for intermetallics. VASP gives the energies, their parts, forces and stresses, and ASE makes the ensemble's members from the parts. Our own scripts step the structures to their minima, take differences between phases, and work out the members' spread and shares."}, "notes": ["Energies in BEEF-vdW, by VASP. Each spread is one standard deviation over its ensemble of functionals, with the structures and densities held.", "It wasn't set against any competing phase.", "All the ensemble's functionals are GGAs, so its spread leaves out what a U or exact exchange would do to d or f electrons with moments. Our 124 test compounds had no moments."], "structure": {"cell": {"a": 5.172, "b": 6.531, "c": 4.558}, "sites": [["Fe", "4c", 0.0393, 0.25, 0.1654], ["Fe", "8d", 0.1749, 0.0618, 0.663], ["C", "4c", 0.3738, 0.25, 0.9385]], "relaxed_in": "r²SCAN", "starting_structure": "a measured one from the Crystallography Open Database"}, "values": {"formation_energy_in_BEEF-vdW_in_eV_per_atom": 0.098, "spread_of_the_formation_energy_over_BEEF-vdW's_ensemble_in_eV_per_atom": 0.092}, "notes_on_the_results": {"notes": ["The crystal was relaxed again in BEEF-vdW, from its ground state's magnetic order, and its volume grew by 0.2%.", "Formation energy: 0.098 eV per atom, with a spread of 0.092, from ferromagnetic bcc Fe (space group Im-3m) and graphite (space group P6_3/mmc)."], "on_the_method": {"uncertainty_of_the_calculation": {"formation energy": "0.09 eV per atom"}}}, "run_times": {"this_calculation": ["VASP, BEEF-vdW single point, 2 runs (16 atoms, spin-polarised): 65 s (36 k-points, light settings) and 4.3 min (320 k-points) on 32 vCPUs (Intel Xeon).", "The learned potential PET-OMat, finite-difference Hessian to precondition DFT's relaxation (16 atoms): 10 s on 4 vCPUs (AMD EPYC).", "VASP, BEEF-vdW relaxation (16 atoms, 144 k-points, spin-polarised, 5 steps): 12 min on 32 vCPUs (Intel Xeon).", "VASP, BEEF-vdW single point with its error ensemble (16 atoms, 320 k-points, spin-polarised): 4.7 min on 32 vCPUs (Intel Xeon).", "VASP, BEEF-vdW single point with its error ensemble, 2 runs: 32 s (4 atoms, 3,872 k-points) and 33 s (1 atom, 21×21×21 k-mesh, spin-polarised) on 16 vCPUs (AMD EPYC).", "Together these used 12 vCPU-hours."]}}